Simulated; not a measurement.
{"molecule": "PCl2(NEtMe)", "what": "The cross section and rate for the ionisation of dichloro(ethylmethylamino)phosphine by electrons, with its polarisability, in the gas", "formula": "C3H8Cl2NP", "ligands": {"NEtMe": "ethylmethylamido"}, "about": "Each species is calculated as one molecule in vacuum, in its lowest form found. Molecules are chosen to fill series, and some have never been made.", "series": ["The ions of MCl2(NEtMe), in the gas", "The ions of P(NEtMe)X2, in the gas", "The ions of PCl2X, in the gas"], "method": {"structure": "The lowest form found of the neutral, a singlet, from starts that the learned potential OrbMol-v2 proposed. It was relaxed in ωB97X-D3(BJ), in PySCF.", "cross_section": "The binary-encounter-Bethe (BEB) model of Kim and Rudd (Phys. Rev. A 50, 3954), a formula with no fitted constant, on the binding and kinetic energies of Hartree–Fock orbitals from PySCF 2.15.1. Those are in def2-TZVP. The level with the largest share (97%) of the orbital that ωB97X-D3(BJ)'s ion lacks is moved to ωB97M-V's vertical ionisation energy, as is any that lies above that, and the others keep Hartree–Fock's energies, which are often too deep. The rates depend strongly on those levels, so they're rougher than the peak. It's the total over all the ions that a collision gives, but leaves out excitation followed by autoionisation. Orbitals of like energies are listed together. Atoms beyond Ne have that basis uncontracted, and SBKJC core potentials, after Huo and Kim (Chem. Phys. Lett. 319, 576). Ionisation from those cores is left out.", "on_G₀W₀'s_levels": "The same sum, on ωB97X-D3(BJ)'s orbitals in that basis, with their binding energies from PySCF's G₀W₀ (density-fitted, by analytic continuation), and with no level moved. Each estimates a band of the photoelectron spectrum, without spin–orbit coupling, though beyond about 20 eV a real band often breaks up into satellites. Levels that DFT puts deeper than 40 eV only keep DFT's energies, and are marked so. A level's make-up is Löwdin's, in the free atoms' orbitals.", "dipole_and_polarisability": "ωB97M-V without its VV10 term, in PySCF, with all electrons in x2c-TZVPPall and diffuse functions. The polarisability is the electronic part alone, from the dipole in small static fields."}, "checks_against_measurements": ["On 13 measured peak cross sections of main-group molecules (etchants, CO2 and halides of Si, Ga, Ge and Sn), BEB on Hartree–Fock's levels is off by a mean of 1.54 Å² (20.6%), and it misses the limits that were set beforehand (20% in values, 50% in their differences, and 85% of those with the right sign). Its mean signed error is -9.8%, and its largest is 3.71 Å². Its differences between related molecules are 38% off, and 10 of the 11 that are clearly not zero have the right sign. On those 13, BEB on G₀W₀'s levels is off by 22.7%, and misses the limits too. On 7 more (alcohols, oxides of nitrogen and C2H2), which are too few to judge, the two are off by 12.5% and 20.6%, or 16.1% and 19.5% with a rough value for SiMe4.", "The rates, and the cross sections away from the peak, aren't checked.", "On 240 measured photoelectron bands up to 20 eV, of 50 small closed-shell molecules with no metal (matched in order), G₀W₀ is off by a mean of 0.24 eV (1.6%) and at most 1.0 eV, which passes the limit of 3% that was set beforehand. On 58 measured first bands of closed shells, many with heavy atoms, G₀W₀ is off by a mean of 0.15 eV (1.3%) and at most 0.5 eV, which passes the limit of 3% that was set beforehand. Radicals' aren't checked.", "On 16 measured polarisabilities (of hydrides, halides, three metallocenes and OsO4), ωB97M-V is off by a mean of 0.31 Å³ (3.6%), which passes the limit of 6% that was set beforehand, as do its trends. It had no case like this one, so this counts as unchecked."], "vertical_ionisation_energy_eV": {"ωB97M-V": 9.24, "PBE0-D3(BJ)": 9.06, "r²SCAN-D4": 8.92, "B2GP-PLYP-D3(BJ)": 9.24, "CCSD(T)": 9.32}, "Hartree–Fock_orbitals_[binding_eV,kinetic_eV,electrons]": [[10.3, 23.2, 2], [10.6, 41.8, 2, "moved to the ionisation energy"], [11.9, 25.3, 2], [12.6, 24.5, 2], [12.9, 26.4, 2], [13.8, 23.6, 2], [13.8, 28.6, 2], [14.3, 30.3, 2], [14.8, 31.0, 2], [15.1, 23.6, 2], [15.4, 27.7, 2], [16.2, 29.0, 2], [17.1, 30.7, 2], [18.0, 26.3, 4], [20.5, 28.9, 2], [23.4, 32.5, 2], [25.8, 34.9, 2], [28.0, 36.9, 2], [29.4, 15.0, 2], [30.6, 15.7, 2], [34.2, 42.9, 2], [306.4, 435.9, 6], [424.0, 601.8, 2]], "BEB_cross_section_Å²": {"10 eV": 0.101, "12 eV": 0.644, "15 eV": 2.32, "20 eV": 6.53, "30 eV": 12.8, "50 eV": 18.0, "70 eV": 19.1, "100 eV": 18.5, "200 eV": 14.5, "500 eV": 8.43, "1000 eV": 5.08}, "its_peak": {"eV": 74, "Å²": 19.1}, "BEB_rate_coefficient_for_Maxwellian_electrons_m³_per_s": {"kT = 2 eV": {"value": 4e-16, "with_the_methods'_highest_and_lowest_ionisation_energies": [4e-16, 4.4e-16]}, "kT = 3 eV": {"value": 3.4e-15, "with_the_methods'_highest_and_lowest_ionisation_energies": [3.4e-15, 3.6e-15]}, "kT = 5 eV": {"value": 2.3e-14, "with_the_methods'_highest_and_lowest_ionisation_energies": [2.3e-14, 2.4e-14]}, "kT = 10 eV": {"value": 1.3e-13, "with_the_methods'_highest_and_lowest_ionisation_energies": [1.3e-13, 1.3e-13]}}, "on_G₀W₀'s_levels": {"G₀W₀_levels_[binding_eV,kinetic_eV,electrons,make-up]": [[9.6, 42.3, 2, "57% N 2p"], [9.9, 24.7, 2, "40% Cl 3p, 33% P 3p"], [11.2, 25.6, 2, "98% Cl 3p"], [11.7, 24.7, 2, "92% Cl 3p"], [12.0, 27.0, 2, "79% Cl 3p"], [12.9, 23.4, 2, "57% Cl 3p"], [13.1, 29.6, 2, "46% C 2p, 41% H 1s"], [13.5, 30.5, 2, "40% C 2p, 28% H 1s"], [13.9, 31.7, 2, "59% C 2p, 20% H 1s"], [14.3, 25.0, 2, "40% Cl 3p, 27% C 2p"], [14.5, 26.8, 2, "42% C 2p, 23% Cl 3p"], [15.1, 29.2, 2, "48% C 2p, 24% H 1s"], [15.7, 30.6, 2, "44% C 2p, 24% N 2p"], [16.6, 27.0, 4, "40% C 2p"], [18.7, 30.6, 2, "24% C 2p, 20% H 1s"], [20.9, 32.6, 2, "25% C 2s, 22% H 1s"], [22.8, 35.1, 2, "33% C 2s, 25% H 1s"], [24.5, 38.0, 2, "52% C 2s, 25% H 1s"], [24.7, 15.1, 2, "88% Cl 3s"], [25.9, 16.7, 2, "65% Cl 3s"], [29.0, 42.4, 2, "43% N 2s"], [280.4, 435.5, 6, "99% C 1s", "DFT's"], [392.9, 601.3, 2, "100% N 1s", "DFT's"]], "BEB_cross_section_Å²": {"10 eV": 0.0728, "12 eV": 0.775, "15 eV": 3.07, "20 eV": 7.99, "30 eV": 14.9, "50 eV": 20.4, "70 eV": 21.4, "100 eV": 20.6, "200 eV": 16.0, "500 eV": 9.2, "1000 eV": 5.53}, "its_peak": {"eV": 70, "Å²": 21.4}, "BEB_rate_coefficient_for_Maxwellian_electrons_m³_per_s": {"kT = 2 eV": 5e-16, "kT = 3 eV": 4.2e-15, "kT = 5 eV": 2.8e-14, "kT = 10 eV": 1.5e-13}, "agreement": "Its first level, at 9.57 eV, is 4% above ωB97M-V's vertical ionisation energy. Its peak is 12% above that on Hartree–Fock's levels, and its rate at kT = 3 eV is 24% above theirs."}, "in_ωB97M-V": {"dipole_moment_D": 3.35, "mean_polarisability_Å³": 15.0}, "atoms_in_ωB97X-D3(BJ)_Å": "P 0.000 0.000 0.000; Cl -1.911 0.780 -0.052; Cl -0.417 -1.750 -1.059; C 2.205 -1.789 2.095; C 1.441 -0.470 2.169; N 0.105 -0.518 1.565; C -0.870 -1.387 2.206; H 3.206 -1.674 2.539; H 2.325 -2.112 1.049; H 1.687 -2.591 2.642; H 1.325 -0.147 3.219; H 2.009 0.322 1.656; H -0.867 -1.201 3.292; H -1.873 -1.167 1.820; H -0.655 -2.454 2.025", "run_times": ["ωB97X-D3(BJ) relaxations of a neutral species, with its vibrations, and its single points in four functionals and with spin–orbit coupling, and its ions at that structure, its Hartree–Fock orbitals and its dipole in small fields, in PySCF (15 atoms): 542 s on 8 vCPUs (AMD EPYC).", "ωB97X-D3(BJ) single points of a neutral and its cation, with the neutral's Hartree–Fock orbitals and G0W0 levels, in PySCF (15 atoms): 309 s on 8 vCPUs (AMD EPYC)."]}